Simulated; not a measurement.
{"formula": "PbFe3(CO3)4", "space_group": "C2", "property": "Bader charges", "method": {"name": "r²SCAN+U (U = 2.5 eV on Fe), with Bader's analysis of the density", "program": "our DFT code", "known_error": "In our tests on over 100 crystals, our DFT code's and VASP's mean charges of an element differed by 0.01 e in the median, and by about 0.3 e at most, in perchlorates, where our DFT code's match a calculation with all the electrons."}, "notes": ["A Bader charge is not an oxidation state: in a salt it's usually smaller, and in an alloy it also counts how the atoms share the space.", "Our own script averages the atoms' charges, and gives any maximum of the density on a bond between two like atoms of a non-metal or metalloid to those atoms.", "The values leave out spin–orbit coupling.", "The remaining notes are on the crystal's structure and ground state.", "In our tests on oxides, the gap in r²SCAN with a U missed measured ones by 0.5 eV on average, and was about as often too wide as too narrow.", "With spin–orbit coupling a gap in r²SCAN+U is usually too narrow, so it needn't be nearer the real one than the gap without.", "r²SCAN+U can choose the wrong magnetic order, or give one to a crystal that really has none.", "With a U, an order of the d orbitals can distort a crystal far more than it really does."], "caution": "The crystal's structure or ground state is in some doubt; see the notes after the results.", "structure": {"cell": {"a": 7.772, "b": 9.877, "c": 6.131, "beta": 109.8}, "sites": [["Pb", "2a", 0, 0, 0], ["Fe", "2a", 0, 0.4683, 0], ["Fe", "4c", 0.2271, 0.7771, 0.547], ["C", "2b", 0, 0.0505, 0.5], ["C", "2b", 0, 0.5085, 0.5], ["C", "4c", 0.2294, 0.733, 0.0448], ["O", "2b", 0, 0.6388, 0.5], ["O", "2b", 0, 0.9191, 0.5], ["O", "4c", 0.0598, 0.4425, 0.3586], ["O", "4c", 0.086, 0.1135, 0.3862], ["O", "4c", 0.1875, 0.7956, 0.2025], ["O", "4c", 0.2095, 0.3026, 0.0924], ["O", "4c", 0.211, 0.605, 0.0192]], "relaxed_in": "r²SCAN+U (U = 2.5 eV on Fe)", "starting_structure": "a calculated one from the Alexandria database"}, "values": {"mean_charges_e": {"Pb": 1.54, "Fe": 1.57, "C": 2.37, "O": -1.31}, "mean_basin_volumes_Å3": {"Pb": 19.8, "Fe": 9.9, "C": 3.0, "O": 13.3}}, "ground_state": {"method": "r²SCAN+U", "program": "our DFT code", "energy_above_hull_meV_per_atom": 25, "magnetic_order": "ferrimagnetic", "kind_of_order_is_decided_in_this_method": false}, "notes_on_the_results": {"notes": ["The remaining notes are on the crystal's structure and ground state.", "The crystal's relaxation began in space group R32 with 20 atoms in the primitive cell, and didn't keep that symmetry.", "The magnetic order is undecided, since the order that was lowest in rougher runs has no final run on this structure.", "The pattern of the opposed spins is in doubt, since the order that was lowest in rougher runs seems to lack a change of structure by which the ground state gained."]}, "run_times": {"this_property": ["Our DFT code, r²SCAN+U single point with Bader charges (20 atoms, 192 k-points, spin-polarised): 2.4 min on 16 vCPUs (Intel Xeon)."]}}